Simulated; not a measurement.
{"formula": "C12H9Ag3As2N2O12", "space_group": "P-1", "property": "refractive index and optical absorption", "method": {"name": "r²SCAN+rVV10 by independent particles, moved to HSE06's gap, without excitons, local fields, phonons or spin–orbit coupling", "program": "dft", "known_error": "In our tests on 54 crystals with direct gaps over 1.2 eV, it missed the refractive index measured below the gap by 3% on average, while Abbe numbers were about a quarter too high, and absorption near the edge was often only half the measured."}, "notes": ["The onsets share the error of HSE06's gap. In our tests on 80 compounds of Cu or Ag, HSE06 missed the measured gap by 0.35 eV on average, and was usually too narrow.", "Coordinates of k are in the reciprocal axes of the conventional cell.", "The remaining notes are on the crystal's structure and ground state.", "r²SCAN+rVV10 puts Cu's and Ag's filled d levels too high, so such a compound's gap is typically 0.6 to 1.1 eV too narrow, and can close."], "caution": "Some of these results are doubtful; see the notes after them.", "values": {"refractive_index_at_long_wavelengths": 1.89, "electronic_permittivity": 3.59, "refractive_index_at_589_nm": 1.99, "refractive_index_at_589_nm_by_polarisation": {"nearly perpendicular to the bc plane": 1.71, "at 34° from c": 2.07, "at 23° from b": 2.15}, "birefringence_at_long_wavelengths": 0.343, "birefringence_at_589_nm": 0.435, "abbe_number": null, "onset_of_direct_absorption_at_1_per_μm_eV": 2.38, "onset_above_band_gap_eV": 0.2, "onset_of_direct_absorption_at_10_per_μm_eV": 3.77, "direct_absorption_at_589_nm_per_μm": 0, "efficiency_of_an_ideal_solar_cell_0.5_μm_thick_by_direct_absorption_percent": 11.1}, "structure": {"cell": {"a": 6.477, "b": 8.326, "c": 17.148, "alpha": 78.27, "beta": 88.13, "gamma": 79.66}, "sites": [["Ag", "2i", 0.0265, 0.2231, 0.4925], ["Ag", "2i", 0.237, 0.4895, 0.5964], ["Ag", "2i", 0.3299, 0.9179, 0.4412], ["C", "2i", 0.2151, 0.3804, 0.1711], ["C", "2i", 0.2197, 0.3958, 0.2507], ["C", "2i", 0.2156, 0.5193, 0.1078], ["C", "2i", 0.2283, 0.5499, 0.2669], ["C", "2i", 0.2228, 0.6742, 0.1268], ["C", "2i", 0.231, 0.689, 0.2051], ["C", "2i", 0.262, 0.9226, 0.7361], ["C", "2i", 0.2672, 0.0793, 0.7495], ["C", "2i", 0.2792, 0.1011, 0.8279], ["C", "2i", 0.2732, 0.7858, 0.8001], ["C", "2i", 0.2858, 0.8069, 0.8772], ["C", "2i", 0.287, 0.9652, 0.8932], ["As", "2i", 0.2303, 0.8839, 0.6315], ["As", "2i", 0.2416, 0.5851, 0.3729], ["O", "2i", 0.0013, 0.6722, 0.3996], ["O", "2i", 0.0255, 0.1187, 0.3846], ["O", "2i", 0.2075, 0.2042, 0.0837], ["O", "2i", 0.2118, 0.5117, 0.0314], ["O", "2i", 0.2328, 0.0977, 0.2098], ["O", "2i", 0.2685, 0.3821, 0.7836], ["O", "2i", 0.289, 0.286, 0.9108], ["O", "2i", 0.2956, 0.9774, 0.9689], ["O", "2i", 0.298, 0.3931, 0.4381], ["O", "2i", 0.3258, 0.0257, 0.562], ["O", "2i", 0.3699, 0.6907, 0.6316], ["O", "2i", 0.4252, 0.6984, 0.3798], ["N", "2i", 0.2185, 0.2178, 0.1548], ["N", "2i", 0.2789, 0.2658, 0.8407], ["H", "2i", 0.2145, 0.2867, 0.2973], ["H", "2i", 0.2048, 0.3955, 0.0286], ["H", "2i", 0.2249, 0.7802, 0.0783], ["H", "2i", 0.2399, 0.8095, 0.2186], ["H", "2i", 0.2619, 0.1857, 0.7009], ["H", "2i", 0.2732, 0.6621, 0.7888], ["H", "2i", 0.293, 0.7029, 0.9272], ["H", "2i", 0.2977, 0.0949, 0.9702], ["H", "2i", 0.4365, 0.3344, 0.4174]], "relaxed_in": "r²SCAN+rVV10", "starting_structure": "a measured one from the Crystallography Open Database"}, "ground_state": {"method": "r²SCAN+rVV10", "program": "dft", "energy_above_hull_meV_per_atom": 417, "magnetic_order": "none"}, "notes_on_the_results": {"notes": ["Every transition is moved up by 1.14 eV, which makes the least direct gap 2.20 eV, as in HSE06. The band gap in HSE06 is 2.18 eV, and without phonons nothing is absorbed between the two.", "The transition across r²SCAN+rVV10's least direct gap, at a point near k = (0.1, 0.25, 0.28), is forbidden or nearly so: its Kane energy 2|p|²/m is under 0.01 eV. The first transition at that point whose mean Kane energy is 1 eV or more lies 2.28 eV higher.", "Some polarisation reaches 1 per μm at 2.21 eV, and at 3.63 eV all of them do, a spread of 1.42 eV. The first polarisation lies at 20° from b and the last at 44° from c, 79° apart. In between, the strongest absorption falls back to 0.68 per μm, at 2.78 eV.", "Up to 9 eV, the mean ε₂, smoothed by 0.1 eV, has 5 peaks, of which the lowest in energy and the most prominent are 0.27 at 2.5 eV, 2.1 at 3.9 eV, 3.0 at 4.5 eV and 4.7 at 5.8 eV.", "The mean index rises by 0.0081 from 656 to 486 nm, for an Abbe number of 122.5, which doesn't count, since the crystal absorbs at or near those wavelengths.", "Sunlight (AM1.5G) offers 11.0 mA/cm² above the band gap of 2.18 eV, of which a film 500 nm thick on a mirror, with no reflection at its front, absorbs 6.4. With only the radiative loss of a perfect absorber with that gap, a film's efficiency would be 11.1%. That is as uncertain as the absorption near the edge.", "The shift exceeds the gap that it corrects, so the strength of the absorption near the edge is uncertain. Local fields would lower the index and the absorption most for light polarised perpendicular to its layers. In our tests on four layered semiconductors, that index less the one within the layers was 0.2 to 0.6 too high, so a large birefringence may be half the real one, and a small one many times too small or of the wrong sign."]}, "run_times": {"this_property": ["HSE06 single point with band energies (80 atoms, 8 k-points, bands at 7 k-points): 1.9 min on 32 vCPUs (Intel Xeon).", "r²SCAN+rVV10 single point with independent-particle optics (80 atoms, 24 k-points, 12-point k-mesh for the optics, 432 bands, k·p interpolation between the k-points): 2.1 min on 16 vCPUs (Intel Xeon).", "r²SCAN+rVV10 single point with independent-particle optics (80 atoms, 24 k-points, 1 k-point for the optics, 97 empty bands): 3.7 min on 16 vCPUs (Intel Xeon).", "Together these used 2.6 vCPU-hours."]}}